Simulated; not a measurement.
{"formula": "YPS4", "space_group": "I4_1/acd", "property": "point defect", "of": {"defect": "Y vacancy", "site": ["Y", "8a", 0, 0.25, 0.375]}, "method": {"name": "r²SCAN supercell at one k-point, searched from several starting structures in PBEsol, corrected for its size, and set against HSE06's band edges", "program": "VASP 6.6.1, with our DFT code for the band edges and the permittivity, and pydefect 0.10.1 for the correction", "known_error": "This sort of defect wasn't checked systematically, but donors' levels deeper than 0.1 eV were 0.4 eV from measured ones on average, and anion vacancies' 0.6 eV, and localised holes were up to 0.8 eV too deep; formation energies were 0.5 eV off for Schottky and Frenkel pairs, nearly all in halides, and a like calculation of neutral oxygen vacancies was 0.8 eV off."}, "notes": ["The remaining notes are on the crystal's structure and ground state.", "The gap in r²SCAN is typically 20 to 30% too narrow, by our tests."], "caution": "Some of these results are doubtful; see the notes after them.", "values": {"host_band_gap_eV": 3.21, "stable_charges": [1, -1, -2, -3], "further_charges_may_be_stable": true, "transition_levels": [{"charges": "+1/-1", "above_valence_band_eV": 1.2, "below_conduction_band_eV": 2.01}, {"charges": "-1/-2", "above_valence_band_eV": 1.51, "below_conduction_band_eV": 1.7}, {"charges": "-2/-3", "above_valence_band_eV": 1.55, "below_conduction_band_eV": 1.66, "kind": "hole localised at the defect"}], "formation_energy_with_fermi_level_at_valence_band_top_eV": {"+1": 0.93, "0": 2.47, "-1": 3.33, "-2": 4.84, "-3": 6.39}, "formation_energy_with_fermi_level_in_mid_gap_eV": 1.58, "growth_for_these_energies": {"favours_the_defect": "most", "chemical_potentials_from_elements_at_0_K_eV": {"Y": -6.53}, "in_equilibrium_with": ["elemental S", "solid P₂S₇ from the Materials Project"]}, "opposite_growth": {"chemical_potentials_from_elements_at_0_K_eV": {"Y": -5.23}, "in_equilibrium_with": ["elemental P", "solid Y₂S₃ (structure by analogy)"], "adds_to_formation_energy_eV": 1.3}, "unpaired_electrons": {"+1": 0, "-1": 0, "-2": 1, "-3": 0}, "capture_of_a_carrier": {"charge_before": -2, "captures": "electron", "zero_phonon_line_eV": 1.66, "relaxation_energy_eV": 0.44, "mean_phonon_energy_meV": 38, "huang_rhys_factor": 11.6, "classical_barrier_to_nonradiative_capture_eV": 0.84, "emission_peak_if_radiative_eV": 1.22, "emission_width_at_300_K_eV": 0.39}}, "structure": {"origin_choice": 2, "cell": {"a": 10.74, "c": 19.095}, "sites": [["Y", "8a", 0, 0.25, 0.375], ["Y", "8b", 0, 0.25, 0.125], ["P", "16e", 0.0377, 0, 0.25], ["S", "32g", 0.0661, 0.0043, 0.8391], ["S", "32g", 0.0882, 0.1133, 0.0034]], "relaxed_in": "r²SCAN", "starting_structure": "a measured one from the Crystallography Open Database"}, "ground_state": {"method": "r²SCAN", "program": "our DFT code", "energy_above_hull_meV_per_atom": 0, "magnetic_order": "none"}, "notes_on_the_results": {"notes": ["Charges from +3 to −3 were calculated, in a supercell of 48 atoms whose images lie 10.7 Å apart. There, at one mean-value k-point, away from Γ, VASP relaxed 50 defect structures with PBEsol, and then, with r²SCAN, the best at each charge that the defect held. A relaxation stops, often at its first step in the second functional, once it is predicted to gain under 4 meV more in the first or 8 meV in the second, and that gain is counted. One that runs out of steps may have up to 50 meV left. The size correction (after Kumagai and Oba) uses a static permittivity of 10.3 to 11.8 by axis. Of two sites it is on the one that is lowest at a charge of −3, by 0.15 eV in PBEsol. Its other charges were started only there, and on another site its levels may differ.", "Aligned by the mean electrostatic potential, HSE06's valence-band top lies 0.41 eV below r²SCAN's, and its conduction-band bottom 0.23 eV above r²SCAN's, whose gap is 2.57 eV with the supercell's settings. Unless it is said below, a deep level stays put while those edges move, so its depth changes by that edge's shift.", "The level (+1/−1) takes more than one electron at once (negative U), and there the charge 0 lies 0.33 eV higher. At the level (−2/−3) the hole is localised on a pair of S that were 3.37 Å apart. Its energy is taken from the orbital that it empties, in the distorted cell with that orbital filled, since r²SCAN would spread it out, and moves with the valence-band top from r²SCAN to HSE06. It isn't clear whether one of its orbitals shifts with a band edge from r²SCAN to HSE06, which leaves its level (+2/+1) unsettled.", "At a charge of −3, its 8 nearest S (at first 2.82 to 3.01 Å away) move by up to 0.4 Å outwards. At a charge of −1, one S atom nearby moves 1.7 Å towards the site, and then has 1 S at 2.05 Å and 1 P at 2.20 Å, while one other S atom moves 0.9 Å away from the site. At a charge of +1, one S atom nearby moves 3.0 Å, into the empty site, and then has 2 S at 2.00 to 2.14 Å, while one other S atom moves 2.0 Å towards the site. At a charge of +2, with one unpaired electron and 62% of the atoms' spin on three S, one S atom nearby moves 3.7 Å, into the empty site, and then has 2 S at 2.04 to 2.07 Å. At a charge of −2 the defect has the localised hole. It is shared by two S, which close from 3.37 to 3.21 Å and hold 50% and 21% of its orbital.", "At a charge of +3 it or the atoms near it can rearrange, but the best such structure that was found misses being stable by 0.29 eV where it comes nearest: one S atom nearby moves 3.6 Å, into the empty site, and then has 3 S at 2.13 to 2.16 Å.", "At a charge of −2 the defect can capture an electron from the conduction-band bottom, which frees 1.66 eV. The atoms then move, by 2.4 amu^½ Å in mass-weighted distance, and give 0.44 eV to phonons, so the emission peaks at 1.22 eV. Of that relaxation, 0.13 eV is the correction for the cell's size, mostly for the ions' polarisation beyond it. The motion and its forces are only those within the cell. By the forces that set off that motion, the phonons' mean energy is 38 meV, and so the Huang–Rhys factor is 12. That makes the band 0.30 eV wide at half its height in the cold, and 0.39 eV at 300 K. The two states' parabolas cross 0.84 eV up, which is the classical barrier to capture without light. Any error in HSE06's gap passes into these energies. Stiff modes rule the phonons' mean energy, so the Huang–Rhys factor is a lower bound. The electron is taken from its band's edge, though by this method it first traps itself in this crystal, by perhaps 0.21 eV, which would lower the zero-phonon line by as much. In our tests in GaN, this method's emission peaks were 0.15 to 0.9 eV too low.", "At a charge of +3 and +1 at least one starting structure didn't settle, or rearranged the whole cell, and is left out. At a charge of −1 or above, the vacancy's holes can bond the anions around it in many ways. So further starting structures brought those anions together, or moved one towards the empty site. The most promising new structures, if any, were also relaxed in r²SCAN, and count where it finds them clearly lower. A still lower one isn't ruled out.", "The energy at a charge of +2 turns on whether one of its orbitals shifts with a band edge from r²SCAN to HSE06, so neither that nor its levels are settled. By this method a hole also traps itself in the perfect crystal, by 0.20 eV, so no more than the rest of its depth binds it to the defect. Whether a charge more positive than +1 is stable isn't known, since that turns on an energy that this method can't give.", "These numbers aren't settled, and are only for information. With the Fermi level at the valence-band top, the formation energy came out at 0.99 eV at a charge of +3 and 0.70 eV at +2. Counted from the valence-band top, the runs put the level (+2/+1) at 0.23 eV.", "With the Fermi level less than 1.08 eV below the conduction-band bottom its energy is below zero, so it would form until it had pushed the Fermi level back.", "The size correction reaches 2.5 eV, so the energy at a charge of −3 is less sure. The charge −2 is stable by only 0.02 eV, which is within this method's error, so it may not be stable at all. Only the nearest neighbours are listed, so longer bonds may be left out. HSE06 often makes so wide a gap too narrow, by a few tenths of an eV or, in the widest, by over 2 eV, so levels may lie further from one edge or both than is given, and one just inside the true gap may be missed. The edges' error also passes into the formation energies of charged states, and of those with a shallow or localised carrier.", "The remaining notes are on the crystal's structure and ground state.", "Only estimates put some other structures of this formula higher, so one may still be lower. They rest on stored DFT results in our DFT code's r²SCAN+rVV10, shifted by a fit to the scale of our DFT code's r²SCAN. Only the shift depends on structures that a learned potential relaxed."]}, "run_times": {"this_property": ["Our DFT code, r²SCAN single point (48 atoms, 16 k-points): 24 s on 4 vCPUs (Intel Xeon).", "Our DFT code, HSE06 single point with band energies (48 atoms, 2×2×2 k-mesh, bands at 2 k-points): 3.5 min on 32 vCPUs (Intel Xeon).", "Our DFT code, r²SCAN single point with band energies (48 atoms, 16 k-points, bands at 4 k-points): 15 s on 16 vCPUs (Intel Xeon).", "Our DFT code, r²SCAN DFPT Γ-point phonons, permittivity and Born charges with their ground state (48 atoms, 16 k-points, further k-points of its own for the field's response): 2.5 min on 16 vCPUs (AMD EPYC).", "pydefect, finite-size charge corrections, 65 runs: 1 to 4 s each on 4 vCPUs, summing to 2.5 min.", "Its runs, timed or not, include those on the perfect crystal, and any on an element, but not those behind its hull of competing phases."]}}